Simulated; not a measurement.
{"material": "amorphous Ga₀.₆Al₀.₄O₁.₅ on monolayer MoS₂", "family": "amorphous insulators on monolayer channels", "design": {"channel": "MoS2", "host": "Ga", "guest": "Al", "share": 0.4, "nitrogen": 0}, "what": "one periodic stack of amorphous Ga₀.₆Al₀.₄O₁.₅ and monolayer MoS₂, with two interfaces", "formula": "Al22Ga32Mo12H8O85S24", "method": "A stack is periodic, with one perfect trigonal prismatic sheet of 12 formula units between the two faces of a film of the insulator. The film was melted and quenched alone by the learned potential PET-MAD, with every mass set to 25 u, and four hydrogens on each face, which extra anions balance (two H₂O in an oxide). Restraints kept it within 21 Å, the anions apart, and each hydrogen on an anion near its face. That potential, with D3's dispersion, laid the sheet on the film and set the stack's height. Then r²SCAN+rVV10 relaxed its atoms for up to about eight steps at Γ, and r²SCAN at one other k-point lined up the sheet and the film's middle by the potentials at their atoms. The insulator's edges are medians over 6 cells of the glass alone, which PET-MAD quenched and r²SCAN relaxed. They are from PBE0 with 1/ε∞ of exact exchange, in one snapshot of PET-MAD's zero-point and 300 K vibrations. The sheet is cut from the 2H crystal, as r²SCAN+rVV10 relaxes that. Its edges are the free sheet's in HSE06, each moved as spin–orbit coupling moves r²SCAN's. The code is our DFT code, but for the crystal, the spin–orbit shifts and the glass's ε∞, which are VASP's.", "check_against_measurements": {"summary": "This method failed its check, against 20 barriers for holes by photoemission on MoS₂ and WS₂ of one or more layers. A change of insulator was 1.31 eV off (root mean square), where 0.5 was allowed and predicting no change gives 1.28. The values were 1.0 eV off, and the worst, one each of TiO₂ and ZnO, 2.5 eV. Three changes of channel on silica were 0.95 eV off, against 0.57. Six conduction edges by internal photoemission were from 0.4 eV too low to 1.4 eV too high. These figures are from before hydrogen was tethered to the anions in the melt. The channel's gap, which the barrier for electrons subtracts, is unchecked, as are the density, the permittivity and the bonds.", "properties": {}}, "caveats": ["The barriers rest on the dipoles of the film's faces, which the potential and the assumed amount of hydrogen set, and the standard errors leave that out. The potential feels no long-range field, and nothing keeps a film unpolarised. So a stack's barriers are for the film's middle, between faces whose own can differ by 2 eV. An insulator that is grown on a sheet may meet it quite differently, and its screening of the sheet's gap isn't included.", "A stack has a gap if r²SCAN gives it over 0.3 eV at its one k-point. The others are averaged in, and the mean is unsound if they are the majority.", "By our own rule, a cell is partly crystallised if its cations' strongest Bragg peak is over half a perfect crystal's. Glassy ones have 0.15 to 0.4 of it, and some lie between.", "The hybrid's gaps of these glasses can miss those of real films by about 2 eV either way. Silica's is 9.9 eV against a measured 8.9 (Afanas'ev and Stesmans, 2000).", "The quick quench leaves defects in some films, such as molecules of water, or silicon with under four anions."], "this_stack": {"electron_barrier_ev": 0.755, "hole_barrier_ev": 2.54, "r2scan_gap_at_one_k_point_ev": 2.113}, "mean_of_all_stacks": {"electron_barrier_ev": 0.703, "hole_barrier_ev": 2.592, "percent_with_a_gap": 100.0}, "partly_crystallised": false, "strongest_bragg_peak_of_the_cations": 0.296, "closest_pair_across_without_hydrogen": {"atoms": "S–O", "angstrom": 3.08}, "hydrogens_on_no_anion": 0, "oxygens_with_two_or_more_hydrogens": 0, "quench_ps": 15.0, "structure_from_learned_potential": {"lattice_angstrom": [[11.0, 0.0, 0.0], [-5.5, 9.526, 0.0], [0.0, 0.0, 25.845]], "sites_fractional": [["Mo", 0.1731, 0.6748, 0.0523], ["S", 0.8392, 0.3404, 0.9936], ["S", 0.8392, 0.341, 0.114], ["Mo", 0.34, 0.0056, 0.0526], ["S", 0.0052, 0.6726, 0.9926], ["S", 0.0066, 0.6732, 0.1134], ["Mo", 0.1735, 0.1729, 0.0535], ["S", 0.838, 0.8389, 0.9938], ["S", 0.8389, 0.8379, 0.114], ["Mo", 0.3407, 0.5063, 0.0524], ["S", 0.0055, 0.1738, 0.9948], ["S", 0.0073, 0.1744, 0.1143], ["Mo", 0.5031, 0.8373, 0.0534], ["S", 0.1724, 0.5061, 0.9926], ["S", 0.1747, 0.509, 0.1113], ["Mo", 0.506, 0.3394, 0.0532], ["S", 0.1722, 0.0057, 0.9928], ["S", 0.1732, 0.0047, 0.1127], ["Mo", 0.6711, 0.6718, 0.0535], ["S", 0.3396, 0.3386, 0.9927], ["S", 0.3401, 0.3406, 0.1133], ["Mo", 0.8394, 0.0055, 0.0547], ["S", 0.5062, 0.6731, 0.9927], ["S", 0.5044, 0.6719, 0.1135], ["Mo", 0.672, 0.1735, 0.0539], ["S", 0.3395, 0.8394, 0.9922], ["S", 0.3385, 0.8403, 0.113], ["Mo", 0.8391, 0.5071, 0.0534], ["S", 0.5068, 0.1733, 0.9929], ["S", 0.5049, 0.1728, 0.1135], ["Mo", 0.0054, 0.8381, 0.053], ["S", 0.6725, 0.5066, 0.9931], ["S", 0.672, 0.5061, 0.1137], ["Mo", 0.0055, 0.3403, 0.0536], ["S", 0.6724, 0.0045, 0.9951], ["S", 0.6706, 0.0053, 0.1141], ["O", 0.9229, 0.0063, 0.5003], ["Ga", 0.7466, 0.7661, 0.6719], ["O", 0.0551, 0.0017, 0.693], ["O", 0.0706, 0.2173, 0.7172], ["Al", 0.5152, 0.9415, 0.5376], ["O", 0.8396, 0.7796, 0.5357], ["Ga", 0.7161, 0.6495, 0.7968], ["O", 0.4772, 0.4547, 0.6558], ["O", 0.5509, 0.0946, 0.4983], ["O", 0.2928, 0.9116, 0.6731], ["O", 0.6656, 0.9262, 0.5188], ["O", 0.159, 0.546, 0.3155], ["O", 0.8171, 0.3298, 0.7558], ["Ga", 0.0953, 0.1112, 0.4627], ["Ga", 0.2951, 0.7751, 0.3898], ["Ga", 0.7576, 0.9549, 0.7771], ["O", 0.0611, 0.9152, 0.4321], ["Ga", 0.5689, 0.057, 0.8435], ["Al", 0.2418, 0.7486, 0.7013], ["O", 0.4034, 0.1588, 0.6068], ["O", 0.4106, 0.8597, 0.3357], ["O", 0.0641, 0.7401, 0.5054], ["Ga", 0.2334, 0.0932, 0.5721], ["O", 0.318, 0.1669, 0.739], ["O", 0.2263, 0.0709, 0.5027], ["O", 0.5915, 0.381, 0.7476], ["O", 0.0064, 0.3139, 0.8796], ["O", 0.1929, 0.1457, 0.2275], ["O", 0.7536, 0.8327, 0.4281], ["Al", 0.9976, 0.3346, 0.4625], ["Al", 0.7189, 0.3841, 0.7966], ["Al", 0.7898, 0.0142, 0.4537], ["Ga", 0.9274, 0.5909, 0.6707], ["Ga", 0.9929, 0.7372, 0.572], ["Al", 0.4804, 0.1959, 0.7488], ["O", 0.5292, 0.233, 0.3994], ["O", 0.1143, 0.9186, 0.5972], ["O", 0.9923, 0.6359, 0.2613], ["Ga", 0.2299, 0.6445, 0.4979], ["Al", 0.288, 0.1162, 0.2735], ["O", 0.3984, 0.2698, 0.312], ["Ga", 0.7103, 0.4436, 0.407], ["O", 0.6853, 0.7579, 0.6056], ["O", 0.9753, 0.0333, 0.8919], ["O", 0.8917, 0.1363, 0.7978], ["O", 0.9538, 0.1063, 0.4121], ["Ga", 0.0654, 0.8547, 0.3645], ["O", 0.8939, 0.0529, 0.6071], ["Al", 0.3945, 0.4798, 0.8238], ["O", 0.3511, 0.6081, 0.8443], ["O", 0.8856, 0.7503, 0.3371], ["O", 0.59, 0.9225, 0.8015], ["O", 0.0852, 0.0513, 0.8071], ["Ga", 0.4467, 0.3495, 0.6012], ["O", 0.7886, 0.9343, 0.7067], ["O", 0.3318, 0.8358, 0.5176], ["O", 0.1118, 0.6189, 0.8582], ["Al", 0.7978, 0.9146, 0.5572], ["O", 0.8067, 0.8378, 0.8113], ["Ga", 0.218, 0.9054, 0.4808], ["O", 0.6202, 0.0045, 0.2772], ["Ga", 0.9579, 0.2832, 0.7495], ["O", 0.3806, 0.4816, 0.7534], ["O", 0.5139, 0.9652, 0.603], ["O", 0.8497, 0.4769, 0.3532], ["Ga", 0.3458, 0.1803, 0.3759], ["Ga", 0.9474, 0.6103, 0.8513], ["Al", 0.4464, 0.0429, 0.6406], ["O", 0.1202, 0.2957, 0.4924], ["Al", 0.9667, 0.9058, 0.8464], ["O", 0.7517, 0.2474, 0.5748], ["O", 0.1543, 0.4654, 0.226], ["O", 0.3185, 0.7574, 0.2296], ["O", 0.5475, 0.1404, 0.6956], ["Al", 0.7195, 0.239, 0.5097], ["O", 0.2327, 0.5901, 0.6731], ["O", 0.409, 0.5258, 0.2921], ["O", 0.135, 0.2736, 0.3081], ["O", 0.0314, 0.4972, 0.4911], ["O", 0.7898, 0.4203, 0.8624], ["Ga", 0.4154, 0.9173, 0.2648], ["O", 0.5398, 0.457, 0.5468], ["O", 0.8359, 0.6256, 0.4439], ["O", 0.0704, 0.7186, 0.7133], ["O", 0.2612, 0.5568, 0.5558], ["O", 0.7757, 0.4319, 0.6583], ["Al", 0.5188, 0.475, 0.7187], ["O", 0.566, 0.5283, 0.8339], ["O", 0.9596, 0.767, 0.8765], ["Al", 0.03, 0.5208, 0.362], ["O", 0.8569, 0.2048, 0.6772], ["O", 0.1061, 0.7077, 0.3769], ["O", 0.7547, 0.3823, 0.469], ["Al", 0.2666, 0.5415, 0.7356], ["O", 0.3, 0.653, 0.4341], ["Ga", 0.8847, 0.8087, 0.4649], ["Ga", 0.0493, 0.1858, 0.8451], ["O", 0.5691, 0.1982, 0.8061], ["O", 0.6587, 0.6508, 0.7272], ["O", 0.6873, 0.5194, 0.2708], ["Ga", 0.1483, 0.4807, 0.8462], ["O", 0.1116, 0.4487, 0.7718], ["Ga", 0.5315, 0.4541, 0.3072], ["Ga", 0.5262, 0.0772, 0.4275], ["O", 0.0601, 0.3606, 0.5992], ["Al", 0.9395, 0.0762, 0.6762], ["Ga", 0.7338, 0.2737, 0.6907], ["O", 0.333, 0.9486, 0.4221], ["Ga", 0.3935, 0.783, 0.821], ["Ga", 0.6006, 0.916, 0.3431], ["Al", 0.9006, 0.5534, 0.492], ["O", 0.3278, 0.7235, 0.7536], ["Ga", 0.1475, 0.63, 0.2512], ["O", 0.8381, 0.5601, 0.5561], ["O", 0.0334, 0.3822, 0.3969], ["Al", 0.221, 0.4403, 0.2857], ["Al", 0.1479, 0.1198, 0.7446], ["O", 0.2108, 0.0166, 0.3346], ["Ga", 0.8771, 0.2162, 0.6035], ["O", 0.8339, 0.5769, 0.7909], ["O", 0.3937, 0.9185, 0.859], ["Al", 0.1546, 0.5451, 0.6107], ["O", 0.3957, 0.0606, 0.2482], ["Al", 0.849, 0.5919, 0.2998], ["O", 0.2283, 0.3423, 0.8432], ["Ga", 0.101, 0.8777, 0.6688], ["O", 0.6115, 0.5222, 0.3749], ["O", 0.2288, 0.2249, 0.4107], ["O", 0.617, 0.7674, 0.3278], ["Ga", 0.6958, 0.6105, 0.5652], ["O", 0.7142, 0.1555, 0.8883], ["Al", 0.1852, 0.366, 0.5526], ["O", 0.8325, 0.192, 0.4782], ["O", 0.8974, 0.7375, 0.6492], ["Ga", 0.0854, 0.2456, 0.3728], ["Ga", 0.7182, 0.7217, 0.3702], ["O", 0.0672, 0.6405, 0.6146], ["O", 0.6469, 0.0118, 0.4057], ["O", 0.2524, 0.269, 0.5817], ["H", 0.6558, 0.1044, 0.2764], ["H", 0.4687, 0.6275, 0.2999], ["H", 0.1933, 0.4731, 0.1919], ["H", 0.1966, 0.1107, 0.1939], ["H", 0.9055, 0.2799, 0.879], ["H", 0.9147, 0.0237, 0.9202], ["H", 0.7681, 0.3448, 0.8868], ["H", 0.6983, 0.1055, 0.9206]]}, "structure_after_r2scan": {"lattice_angstrom": [[11.0, 0.0, 0.0], [-5.5, 9.526, 0.0], [0.0, 0.0, 25.845]], "sites_fractional": [["Mo", 0.2729, 0.7227, 0.0557], ["S", 0.9379, 0.3886, 0.9955], ["S", 0.9391, 0.3884, 0.1163], ["Mo", 0.4397, 0.0549, 0.0562], ["S", 0.1059, 0.7222, 0.9954], ["S", 0.1064, 0.7208, 0.1168], ["Mo", 0.2727, 0.2216, 0.0562], ["S", 0.9393, 0.8866, 0.997], ["S", 0.9397, 0.8882, 0.1173], ["Mo", 0.44, 0.5545, 0.0556], ["S", 0.1067, 0.2215, 0.9957], ["S", 0.1065, 0.2232, 0.1166], ["Mo", 0.6051, 0.8871, 0.0563], ["S", 0.2726, 0.5551, 0.995], ["S", 0.2736, 0.5555, 0.1148], ["Mo", 0.606, 0.3885, 0.0566], ["S", 0.2724, 0.0544, 0.9958], ["S", 0.2736, 0.0552, 0.1165], ["Mo", 0.7724, 0.7213, 0.0568], ["S", 0.4396, 0.3875, 0.9956], ["S", 0.439, 0.3884, 0.1168], ["Mo", 0.9405, 0.0551, 0.0567], ["S", 0.6068, 0.7215, 0.9956], ["S", 0.6049, 0.7206, 0.1168], ["Mo", 0.7723, 0.2222, 0.0562], ["S", 0.44, 0.8889, 0.9954], ["S", 0.4392, 0.8881, 0.1167], ["Mo", 0.9393, 0.5554, 0.0561], ["S", 0.6053, 0.2225, 0.9961], ["S", 0.6061, 0.2215, 0.117], ["Mo", 0.1064, 0.8878, 0.0566], ["S", 0.7722, 0.5553, 0.9959], ["S", 0.773, 0.5548, 0.1171], ["Mo", 0.1051, 0.3879, 0.0554], ["S", 0.7727, 0.0541, 0.9966], ["S", 0.7724, 0.0548, 0.1166], ["O", 0.8959, 0.9944, 0.499], ["Ga", 0.7239, 0.7563, 0.6713], ["O", 0.0334, 0.9912, 0.692], ["O", 0.049, 0.2059, 0.7171], ["Al", 0.4906, 0.9302, 0.5369], ["O", 0.8185, 0.7698, 0.5353], ["Ga", 0.6971, 0.6404, 0.7966], ["O", 0.4727, 0.4488, 0.6534], ["O", 0.5254, 0.0827, 0.4974], ["O", 0.2698, 0.9014, 0.672], ["O", 0.6409, 0.9152, 0.5182], ["O", 0.128, 0.5333, 0.3138], ["O", 0.7972, 0.3201, 0.7553], ["Ga", 0.0678, 0.0987, 0.4615], ["Ga", 0.2668, 0.7641, 0.3891], ["Ga", 0.7385, 0.9454, 0.7772], ["O", 0.0338, 0.9011, 0.4322], ["Ga", 0.5493, 0.0469, 0.8436], ["Al", 0.2189, 0.7386, 0.7006], ["O", 0.3791, 0.1478, 0.6056], ["O", 0.3825, 0.8454, 0.3347], ["O", 0.0439, 0.724, 0.5047], ["Ga", 0.2078, 0.0834, 0.5717], ["O", 0.2962, 0.1545, 0.7392], ["O", 0.1992, 0.0601, 0.5022], ["O", 0.5718, 0.3703, 0.7468], ["O", 0.9893, 0.3054, 0.8789], ["O", 0.1404, 0.0998, 0.2297], ["O", 0.7251, 0.8193, 0.4276], ["Al", 0.9711, 0.3215, 0.4611], ["Al", 0.6991, 0.3741, 0.7962], ["Al", 0.7623, 0.0014, 0.4525], ["Ga", 0.9039, 0.5803, 0.6708], ["Ga", 0.9693, 0.7252, 0.5709], ["Al", 0.4595, 0.1854, 0.749], ["O", 0.5018, 0.2199, 0.3981], ["O", 0.0898, 0.9073, 0.596], ["O", 0.9602, 0.6207, 0.2602], ["Ga", 0.1948, 0.6359, 0.498], ["Al", 0.2566, 0.0985, 0.2735], ["O", 0.3628, 0.2552, 0.3115], ["Ga", 0.6805, 0.4291, 0.4065], ["O", 0.6628, 0.7488, 0.6049], ["O", 0.9535, 0.0251, 0.8917], ["O", 0.8714, 0.1266, 0.7978], ["O", 0.9259, 0.0922, 0.4105], ["Ga", 0.0352, 0.84, 0.3644], ["O", 0.8724, 0.0418, 0.6063], ["Al", 0.3744, 0.4679, 0.822], ["O", 0.331, 0.5971, 0.8412], ["O", 0.8557, 0.7363, 0.337], ["O", 0.5701, 0.9134, 0.8008], ["O", 0.0621, 0.0384, 0.8066], ["Ga", 0.4255, 0.3394, 0.5988], ["O", 0.7673, 0.9241, 0.7065], ["O", 0.3085, 0.8281, 0.5169], ["O", 0.0925, 0.6094, 0.8569], ["Al", 0.7745, 0.9046, 0.5564], ["O", 0.7855, 0.8278, 0.8121], ["Ga", 0.1929, 0.8959, 0.4804], ["O", 0.5923, 0.9869, 0.276], ["Ga", 0.9376, 0.2727, 0.7494], ["O", 0.361, 0.4715, 0.7509], ["O", 0.4916, 0.9559, 0.6023], ["O", 0.8208, 0.4638, 0.3528], ["Ga", 0.3171, 0.1641, 0.3753], ["Ga", 0.9277, 0.6004, 0.8512], ["Al", 0.4236, 0.0333, 0.6399], ["O", 0.0931, 0.2828, 0.4915], ["Al", 0.9459, 0.8958, 0.8474], ["O", 0.7285, 0.2351, 0.5736], ["O", 0.1322, 0.4598, 0.2228], ["O", 0.2868, 0.751, 0.2281], ["O", 0.5252, 0.1299, 0.695], ["Al", 0.6939, 0.2261, 0.5087], ["O", 0.2085, 0.5788, 0.6724], ["O", 0.3778, 0.5114, 0.2908], ["O", 0.101, 0.2609, 0.3057], ["O", 0.9987, 0.4795, 0.4907], ["O", 0.7712, 0.4097, 0.8619], ["Ga", 0.3892, 0.9078, 0.2642], ["O", 0.5158, 0.4496, 0.5443], ["O", 0.8086, 0.6129, 0.4438], ["O", 0.0478, 0.7084, 0.7128], ["O", 0.233, 0.5467, 0.5543], ["O", 0.7579, 0.4186, 0.657], ["Al", 0.5016, 0.4662, 0.7175], ["O", 0.5456, 0.5158, 0.8324], ["O", 0.9397, 0.7564, 0.8768], ["Al", 0.0012, 0.5079, 0.3612], ["O", 0.8347, 0.1919, 0.6766], ["O", 0.0777, 0.695, 0.3755], ["O", 0.7233, 0.3687, 0.4689], ["Al", 0.2464, 0.5326, 0.7348], ["O", 0.2647, 0.6402, 0.4341], ["Ga", 0.8564, 0.7958, 0.4641], ["Ga", 0.0304, 0.1759, 0.8447], ["O", 0.55, 0.1883, 0.8059], ["O", 0.6398, 0.6417, 0.727], ["O", 0.6555, 0.5055, 0.2712], ["Ga", 0.1292, 0.4714, 0.845], ["O", 0.0916, 0.4389, 0.771], ["Ga", 0.499, 0.4387, 0.3073], ["Ga", 0.5001, 0.0651, 0.4266], ["O", 0.0369, 0.3492, 0.5989], ["Al", 0.9174, 0.066, 0.6757], ["Ga", 0.7124, 0.2616, 0.6909], ["O", 0.3064, 0.9387, 0.4212], ["Ga", 0.3738, 0.7737, 0.8198], ["Ga", 0.5724, 0.9013, 0.3422], ["Al", 0.8706, 0.5381, 0.4915], ["O", 0.3069, 0.7144, 0.7523], ["Ga", 0.1181, 0.62, 0.2502], ["O", 0.8123, 0.5488, 0.5557], ["O", 0.0058, 0.369, 0.3955], ["Al", 0.1898, 0.4283, 0.2838], ["Al", 0.1257, 0.1074, 0.7441], ["O", 0.1826, 0.0001, 0.3347], ["Ga", 0.8537, 0.2046, 0.603], ["O", 0.8143, 0.5672, 0.7906], ["O", 0.3728, 0.9082, 0.858], ["Al", 0.1294, 0.5339, 0.6102], ["O", 0.3754, 0.0556, 0.2496], ["Al", 0.8184, 0.5781, 0.2993], ["O", 0.2095, 0.3302, 0.8413], ["Ga", 0.0772, 0.8658, 0.6676], ["O", 0.5808, 0.5071, 0.375], ["O", 0.1995, 0.2102, 0.4089], ["O", 0.5868, 0.7514, 0.3276], ["Ga", 0.6717, 0.6008, 0.5651], ["O", 0.6961, 0.1451, 0.888], ["Al", 0.161, 0.3566, 0.5511], ["O", 0.8051, 0.1797, 0.4759], ["O", 0.873, 0.7255, 0.6488], ["Ga", 0.0571, 0.2316, 0.371], ["Ga", 0.6878, 0.7063, 0.3701], ["O", 0.0435, 0.6307, 0.614], ["O", 0.6182, 0.997, 0.405], ["O", 0.2308, 0.2618, 0.5807], ["H", 0.6402, 0.0873, 0.2714], ["H", 0.4371, 0.613, 0.2984], ["H", 0.1885, 0.4839, 0.1917], ["H", 0.1222, 0.0429, 0.1995], ["H", 0.8885, 0.2724, 0.8784], ["H", 0.9053, 0.0206, 0.9233], ["H", 0.7487, 0.3344, 0.8866], ["H", 0.6958, 0.092, 0.9178]]}, "definitions": "The barrier for holes is the channel's valence edge less the insulator's, and that for electrons is the insulator's conduction edge less the channel's. By our own rule, the glass's valence edge passes over one filled level for every 20 anions, which in oxides usually puts it 0.2 to 0.7 eV under the highest, and with nitrogen can put it further. Its conduction edge passes over up to as many empty levels that are spread over fewer than ten atoms.", "run_times": ["r²SCAN and HSE06 on the channel in our DFT code, 2 runs (3 to 12 atoms): 8 to 30 s each on 16 vCPUs (AMD EPYC, Intel Xeon).", "melt, quench and vibrations of the glass with PET-MAD, 6 runs (125 atoms): 1,431 to 3,516 s each on 4 vCPUs (AMD EPYC, Intel Xeon).", "r²SCAN relaxation of the glass in our DFT code, 6 runs (125 atoms): 185 to 654 s each on 16 vCPUs (AMD EPYC, Intel Xeon).", "levels of the glass in our DFT code, once with HSE06 and twice with dielectric-dependent PBE0, 6 runs (125 atoms): 289 to 630 s each on 16 vCPUs (AMD EPYC, Intel Xeon).", "melt and quench of the film with PET-MAD, 16 runs (147 atoms): 2,215 to 3,009 s each on 4 vCPUs (AMD EPYC).", "relaxation of the sheet on the film with PET-MAD and D3, 16 runs (183 atoms): 546 to 911 s each on 4 vCPUs (AMD EPYC).", "r²SCAN+rVV10 relaxation of the stack in our DFT code, 16 runs (183 atoms): 69 to 355 s each on 16 vCPUs (AMD EPYC, Intel Xeon)."]}